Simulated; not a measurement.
{"formula": "Mn3O4", "space_group": "I4_1/amd", "property": "relaxed structure and ground state", "method": {"name": "vdW-DF-cx", "program": "VASP 6.6.1", "in_general": "The crystal is relaxed with density functional theory in VASP, a plane-wave PAW code, using vdW-DF-cx, a nonlocal van der Waals functional, with spin. DFT starts from a learned potential's guess (PET-MAD or PET-OMat) where that lies near the starting structure, and from the starting structure too where the guess goes far. A few collinear magnetic orders are tried wherever a moment survives, and the relaxation keeps the starting symmetry unless such an order lowers it. All this is at 0 K, for perfectly ordered crystals, without zero-point energy, spin–orbit coupling or a Hubbard U. VASP gives the energies, forces and stresses, and our own optimiser moves the atoms and the cell, with the stress corrected for the finite cutoff.", "caveats": ["This functional's exchange is a GGA's, which makes a magnetic insulator's gap far too narrow, or closes it. In our test rev-vdW-DF2 gave NiCl₂ 1.0 eV, where HSE06 gave 4.2."]}, "notes": ["This functional's exchange is a GGA's, which makes a magnetic insulator's gap far too narrow, or closes it. In our test rev-vdW-DF2 gave NiCl₂ 1.0 eV, where HSE06 gave 4.2."], "values": {"volume_Å3_per_atom": 10.89, "density_g_per_cm3": 4.99, "formation_energy_eV_per_atom": -1.694, "band_gap_eV": 0.73, "least_direct_gap_eV": 0.75, "magnetic_order": "antiferromagnetic", "net_spin_moment_μB_per_formula_unit": 0.0, "largest_atomic_spin_moment_μB": 3.69}, "structure": {"origin_choice": 2, "cell": {"a": 5.711, "c": 9.347}, "sites": [["Mn", "4a", 0, 0.75, 0.125], ["Mn", "8d", 0, 0, 0.5], ["O", "16h", 0, 0.0243, 0.2567]], "relaxed_in": "vdW-DF-cx", "starting_structure": "a measured one from the Crystallography Open Database", "before_relaxation": {"space_group": "I4_1/amd", "origin_choice": 2, "cell": {"a": 5.769, "c": 9.46}, "sites": [["Mn", "4a", 0, 0.75, 0.125], ["Mn", "8d", 0, 0, 0.5], ["O", "16h", 0, 0.0277, 0.2592]]}}, "measured": ["Measured at 295 K: a = 5.769 Å and c = 9.460 Å (Baron et al., American Mineralogist 83, 786, 1998; COD 9001963). The relaxed volume is 3.2% smaller. In the measured cell, the relaxed fractional coordinates put every atom within 0.04 Å of its measured place."], "notes_on_the_results": {"notes": ["Relaxed Mn₃O₄: space group I4_1/amd, 14 atoms in the primitive cell, 10.89 Å³ per atom, 4.99 g/cm³", "Neighbours: Mn1 has 4 O at 1.99 Å [MnO₄ tetrahedron, angles 104 to 112°]. Mn2 has 6 O (4 at 1.92 and 2 at 2.28 Å) [MnO₆ octahedron, uneven bonds, angles 84 to 96°]. O has 4 Mn (2 at 1.92, 1 at 1.99 and 1 at 2.28 Å). The shortest Mn–Mn distance is 2.86 Å.", "Formation energy: −1.694 eV per atom, from antiferromagnetic fcc Mn (space group Fm-3m, not its usual form) and O₂ molecules.", "Magnetism: antiferromagnetic, with no net moment. Spins are opposed in all of the Mn2–Mn2 pairs at 2.86 Å and in half at 3.09 Å. The spins form (110) layers 1.0 Å apart, two up and two down. The moments within atomic spheres, whose radii are about 0.4 of each atom's shortest bond and so grow with it, are Mn1 ±3.69, Mn2 ±3.05, O ±0.04 μB.", "This is the lowest state found from 15 collinear starts. On the structure relaxed from parallel spins, rougher runs with fewer k-points give the states these energies in meV per Mn, by the share of pairs that are opposed: this order (all of Mn2–Mn2 at 2.89 Å, half of Mn1–Mn2 at 3.44 Å and all of Mn1–Mn1 at 3.72 Å), −147; half of Mn2–Mn2 at 2.89 Å, 3/4 of Mn1–Mn2 at 3.44 Å and none of Mn1–Mn1 at 3.72 Å, −142; all of Mn2–Mn2 at 2.89 Å, half of Mn1–Mn2 at 3.44 Å and half of Mn1–Mn1 at 3.72 Å, −142; parallel, 0. With each relaxed and with the full k-points, this state lies 162 meV per Mn below parallel spins. The list leaves out further states, from −137 up. In the list, the state at 0 is a metal.", "This order strains the crystal by up to 0.9% and shifts atoms by up to 0.05 Å, which is averaged out in the structure above. Before that averaging, Mn2 has 6 O (4 at 1.90 to 1.95 and 2 at 2.27 to 2.29 Å).", "Band gap (vdW-DF-cx): 0.73 eV, indirect, from a point near k = (0.32, 0.32, 0) to a point near k = (0.5, 0.5, 0.33). The least direct gap is 0.75 eV, at a point near k = (0.5, 0.5, 0.33). Here k is in the reciprocal axes of the conventional cell."]}, "run_times": {"this_calculation": ["VASP, vdW-DF-cx single point, 17 runs (14 atoms, spin-polarised): from 86 s (32 k-points, light settings) to 4.5 min (7×7×7 k-mesh) on 16 vCPUs, summing to 51 min.", "VASP, vdW-DF-cx single point, 5 runs (28 atoms, 64 k-points, spin-polarised, light settings): 6.3 to 9.0 min each on 32 vCPUs (AMD EPYC), summing to 38 min.", "The learned potential PET-OMat, finite-difference Hessian to precondition DFT's relaxation, 4 runs (14 atoms): 10 to 11 s each on 4 vCPUs, summing to 42 s.", "VASP, vdW-DF-cx relaxation, 4 runs (14 atoms, spin-polarised): from 7.8 min to 12 min (both of those: 75 k-points, 5 steps) on 16 vCPUs (AMD EPYC), summing to 38 min.", "VASP, vdW-DF-cx single point with band energies (14 atoms, 128 k-points, bands at 348 k-points, spin-polarised): 17 min on 16 vCPUs (AMD EPYC).", "Together these used 48 vCPU-hours."]}}